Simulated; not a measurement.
{"formula": "ZrNCl", "space_group": "R-3m", "property": "effective masses", "method": {"name": "r²SCAN+rVV10 without spin–orbit coupling or phonons, as the bare bands' conductivity masses, averaged over each edge's carriers at 300 K", "program": "The DFT code and BoltzTraP2 26.3.1", "known_error": "In our tests against HSE06 with spin–orbit coupling, r²SCAN's mean masses were 8% off for the electrons of 12 semiconductors and 13% off for the holes of nine, which were mostly too light."}, "notes": ["A carrier's mass is the harmonic mean over directions.", "The distance to the next band is the least at one k-point, among the states within 0.1 eV of the edge.", "Values are capped at 50 mₑ. A heavier mass is only rough, and the interpolation's noise can make it far too light.", "Coordinates of k are in the reciprocal axes of the conventional cell.", "The remaining notes are on the crystal's structure and ground state.", "The gap in r²SCAN+rVV10 is typically 20 to 30% too narrow, by our tests."], "caution": "The crystal's structure or ground state is in some doubt; see the notes after the results.", "structure": {"cell": {"a": 3.605, "c": 27.67}, "sites": [["Zr", "6c", 0, 0, 0.1193], ["N", "6c", 0, 0, 0.1976], ["Cl", "6c", 0, 0, 0.3876]], "relaxed_in": "r²SCAN+rVV10", "starting_structure": "a measured one from the Crystallography Open Database"}, "values": {"electron_mass_mₑ": 0.81, "electron_masses_by_direction_mₑ": {"in the ab plane": 0.54, "along c": "over 50"}, "electron_density_of_states_mass_mₑ": 2.9, "effective_density_of_conduction_states_at_300_K_per_cm3": 1.3e+20, "conduction_bottom_at": "near k = (0.33, 0.33, 0)", "distance_to_the_next_conduction_band_eV": 1.09, "hole_mass_mₑ": 1.1, "hole_masses_by_direction_mₑ": {"in the ab plane": 1.2, "along c": 1.0}, "hole_density_of_states_mass_mₑ": 1.0, "effective_density_of_valence_states_at_300_K_per_cm3": 2.7e+19, "valence_top_at": "Γ", "distance_to_the_next_valence_band_eV": 1.46}, "ground_state": {"method": "r²SCAN+rVV10", "program": "dft", "energy_above_hull_meV_per_atom": 0, "magnetic_order": "none"}, "notes_on_the_results": {"notes": ["Electrons, whose edge lies at a point near k = (0.33, 0.33, 0): 0.54 mₑ in the ab plane and 120 along c, with a harmonic mean of 0.81. Their density-of-states mass, with all bands and valleys, is 2.94 mₑ. At the edge's own wavevector, the next band lies 1.14 eV higher. Among the states within 0.1 eV of the edge, that vertical distance falls to about 1.09 eV.", "The remaining notes are on the crystal's structure and ground state.", "Learned potentials relaxed some other structures of this formula and put them higher, and DFT didn't calculate them, so one may still be lower."]}, "run_times": {"this_property": ["r²SCAN+rVV10 single point with band energies, 4 runs (6 atoms, 100 k-points): from 4 s (bands at 1 k-point) to 11 s (bands at 199 k-points) on 4 vCPUs (AMD EPYC), summing to 29 s.", "r²SCAN+rVV10 single point with band energies, 2 runs (6 atoms, 100 k-points, bands at 320 k-points): 6 to 7 s each on 16 vCPUs (AMD EPYC).", "BoltzTraP2, band interpolation and Boltzmann transport (6 atoms, 2 bands, 378 irreducible k-points): 8 s on 4 vCPUs (AMD EPYC).", "Together these used 5.9 vCPU-minutes."]}}